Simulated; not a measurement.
{"formula": "MnSnVF6", "space_group": "P-31c", "property": "orbital make-up of the electronic states", "method": {"name": "r²SCAN+U (U = 1.7 eV on Mn and 1 eV on V), with Löwdin's projections of the states", "program": "our DFT code", "known_error": "In our tests on eleven compounds of Cr to Ni, VASP's U, which acts on other orbitals than our DFT code's, gave the d states 1 to 9 points more of the valence edge, in one made the lowest empty state another band's, and moved the d states' centre up by up to 0.4 eV and the anion's p down by up to 0.6 in the five where those were compared, while another choice of orbitals often changes a share by 10 to 60% of itself."}, "notes": ["Our DFT code projects the states on free atoms' orbitals, made orthogonal by Löwdin's method, and our own script averages over energy, so counts and shares are approximate.", "A shell's centre is the mean energy of the middle 80% of its filled states, over all its element's atoms, and its marks are the means around their 10% and 90% points. Its count includes its share of the bonds, so a formally empty shell has one too.", "What a shell has below the lowest energy that is counted, as in the 2s bands of N, O and F, is left out, so its count can be short.", "Energies are from the valence-band top, and states are counted down to −12 eV, or −17 for Sn 5s. A shell may have gaps between its marks, so its centre is a mean and needn't be a level. Weight in a distant band can pull a mark far out, and the centre too.", "The U lowers the filled states of the shell that it acts on and raises the empty ones, so these figures depend on its size.", "The shares of the highest filled and the lowest empty state are means over any states that are degenerate with them. Those within 0.3 eV can differ, since a flatter band nearby can outweigh that state.", "The rest of the states lies in shells that aren't named, such as most elements' outer s, or in no orbital, as between the atoms. Most metals' empty p shells aren't projected on, so their neighbours' counts and shares take in part of that weight.", "These states are calculated without spin–orbit coupling, which would split Sn 5p.", "The remaining notes are on the crystal's structure and ground state.", "In our tests on five chlorides and bromides, the gap in r²SCAN with a U was up to 1.5 eV too narrow. We have tested no fluoride, whose gap may be several eV too narrow.", "r²SCAN+U can choose the wrong magnetic order, or give one to a crystal that really has none."], "caution": "The crystal's structure or ground state is in some doubt; see the notes after the results.", "values": {"filled_shells": {"Mn 3d": {"electrons_per_atom": 5.1, "centre_eV": -3.78, "lower_mark_eV": -7.1, "upper_mark_eV": -2.2}, "Sn 5s": {"electrons_per_atom": 1.9, "centre_eV": -5.38, "lower_mark_eV": -9.0, "upper_mark_eV": -2.4}, "Sn 5p": {"electrons_per_atom": 0.6, "centre_eV": -7.07, "lower_mark_eV": -7.7, "upper_mark_eV": -4.8}, "V 3d": {"electrons_per_atom": 3.4, "centre_eV": -0.76, "lower_mark_eV": -6.6, "upper_mark_eV": 0.0}, "F 2p": {"electrons_per_atom": 5.7, "centre_eV": -6.37, "lower_mark_eV": -7.6, "upper_mark_eV": -4.9}}, "shares_within_0.3_eV_of_the_valence_band_top_percent": {"V 3d": 91, "F 2p": 7, "Sn 5p": 1, "the rest": 1}, "shares_within_0.3_eV_of_the_conduction_band_bottom_percent": {"Sn 5p": 63, "F 2p": 6, "V 3d": 4, "Mn 3d": 1, "the rest": 25}, "shares_of_the_highest_filled_state_percent": {"V 3d": 87, "F 2p": 11, "Sn 5s": 2}, "shares_of_the_lowest_empty_state_percent": {"Sn 5p": 60, "F 2p": 7, "the rest": 33}, "other_spins_edge_below_the_valence_band_top_eV": 1.6, "other_spins_edge_above_the_conduction_band_bottom_eV": 0.11, "top_and_bottom_have_opposite_spins": true}, "structure": {"cell": {"a": 5.51, "c": 10.173}, "sites": [["Mn", "2c", "1/3", "2/3", 0.25], ["Sn", "2b", 0, 0, 0], ["V", "2d", "2/3", "1/3", 0.25], ["F", "12i", 0.0049, 0.3569, 0.6395]], "relaxed_in": "r²SCAN+U (U = 1.7 eV on Mn and 1 eV on V)", "starting_structure": "a calculated one from the Alexandria database"}, "ground_state": {"method": "r²SCAN+U", "program": "our DFT code", "energy_above_hull_meV_per_atom": 83, "magnetic_order": "ferrimagnetic", "kind_of_order_is_decided_in_this_method": false}, "notes_on_the_results": {"notes": ["The remaining notes are on the crystal's structure and ground state.", "The magnetic order is undecided, since the lowest states are too close to rank with confidence.", "The gap depends on the order: in r²SCAN+U and on the same k-points, another state, with opposed spins and no net moment, has a gap that is 0.11 eV wider."]}, "run_times": {"this_property": ["Our DFT code, r²SCAN+U single point with density of states (18 atoms, 108 k-points, 864-point k-mesh for the density of states, spin-polarised): 33 s on 16 vCPUs (AMD EPYC)."]}}